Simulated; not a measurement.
{"formula": "CuAlO2", "space_group": "R-3m", "property": "point defect", "of": {"defect": "Mg on Cu's site"}, "method": {"name": "HSE06 supercell at one k-point, with the atoms held where r²SCAN left them after a search in PBEsol, and corrected for its size", "program": "VASP 6.6.1, with our DFT code for the band gap and the permittivities, and pydefect 0.10.1 for the correction", "known_error": "Twenty donors' levels were 0.13 eV from measured ones on average, but the eight deeper than 0.1 eV were 0.3 off and the worst 1.2."}, "notes": ["Charges from +1 to −1 were calculated, in a supercell of 80 atoms whose images lie 9.9 Å apart. There, at one mean-value k-point, away from Γ, VASP relaxed six defect structures with PBEsol, and then, with r²SCAN, the best at each charge that the defect held. A relaxation stops, often at its first step in the second functional, once it is predicted to gain under 4 meV more in the first or 8 meV in the second, and that gain is counted. One that runs out of steps may have up to 50 meV left. The size correction (after Kumagai and Oba) uses a static permittivity of 6.7 to 10.2 by axis.", "Only the nearest neighbours are listed, so longer bonds may be left out.", "The remaining notes are on the crystal's structure and ground state.", "r²SCAN puts Cu's and Ag's filled d levels too high, so such a compound's gap is typically 0.8 to 1.5 eV too narrow, and can close."], "caution": "Some of these results are doubtful; see the notes after them.", "structure": {"cell": {"a": 2.845, "c": 16.943}, "sites": [["Cu", "3a", 0, 0, 0], ["Al", "3b", 0, 0, 0.5], ["O", "6c", 0, 0, 0.1098]], "relaxed_in": "r²SCAN", "starting_structure": "a calculated one from the Materials Project"}, "values": {"host_band_gap_eV": 3.48, "stable_charges": [1, 0, -1], "transition_levels": [{"charges": "+1/0", "above_valence_band_eV": 2.5, "below_conduction_band_eV": 0.99}, {"charges": "0/-1", "above_valence_band_eV": 3.22, "below_conduction_band_eV": 0.26}]}, "ground_state": {"method": "r²SCAN", "program": "our DFT code", "energy_above_hull_meV_per_atom": 0, "magnetic_order": "none"}, "notes_on_the_results": {"notes": ["VASP then ran HSE06 on three of the defect's structures and on the perfect cell, with the atoms held. Those are the states that were stable in r²SCAN or might become so, and the hybrid hasn't tested any other charge. The valence-band top is the perfect cell's highest level, moved by r²SCAN's step from its k-point to the true top, and the gap of 3.5 eV is HSE06's by our DFT code.", "As the Fermi level rises through the gap, the defect's charge goes from +1 to 0, then −1. (+1/0) lies 2.50 eV above the valence-band top and 0.99 eV below the conduction-band bottom. (0/−1) lies 3.22 eV above the valence-band top and 0.26 eV below the conduction-band bottom.", "Counting from the valence-band top, the study from r²SCAN's energies, in the same gap, has (+1/0) at 2.58 eV; (0/−1) at 3.23 eV.", "At a charge of +1, it has 2 O at 1.90 Å, where Cu had 2 O at 1.86 Å. At a charge of 0, with one unpaired electron and 62% of the atoms' spin on one Mg and six Cu, it has 2 O at 1.93 Å, where Cu had 2 O at 1.86 Å. At a charge of −1, it has 2 O at 1.96 Å, where Cu had 2 O at 1.86 Å.", "HSE06 often makes so wide a gap too narrow, by a few tenths of an eV or, in the widest, by over 2 eV, so levels may lie further from one edge or both than is given, and one just inside the true gap may be missed."]}, "run_times": {"this_property": ["Our DFT code, r²SCAN single point (4 atoms, 256 k-points): 4 s on 4 vCPUs (Intel Xeon).", "Our DFT code, HSE06 single point with band energies (4 atoms, 256 k-points, bands at 5 k-points): 23 s on 16 vCPUs (AMD EPYC).", "Our DFT code, r²SCAN single point with band energies (4 atoms, 500 k-points, bands at 4 k-points): 5 s on 4 vCPUs (AMD EPYC).", "Our DFT code, r²SCAN DFPT Γ-point phonons, permittivity and Born charges with their ground state (4 atoms, 400 k-points, further k-points of its own for the field's response): 13 s on 4 vCPUs (AMD EPYC).", "pydefect, finite-size charge corrections, 8 runs: 2 to 3 s each on 4 vCPUs, summing to 19 s.", "Its runs, timed or not, include those on the perfect crystal, and the semilocal search for the defect's structures."]}}